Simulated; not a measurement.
{"formula": "Sm2Ta2O7Cl2", "space_group": "C2/m", "property": "elastic stiffness", "method": {"name": "r²SCAN, from the stresses under strains of about 1% with the atoms relaxed, at 0 K", "program": "our DFT code", "known_error": "In our tests of r²SCAN on semiconductors and insulators without moments, the bulk modulus was typically 6% from the measured one (167 crystals), and the shear modulus 4%, mostly too high (57)."}, "notes": ["The constants are the independent ones, in Voigt's notation, with x along a and y in the plane of a and b.", "The first three moduli are a polycrystal's, as Hill's means of Reuss's and Voigt's bounds, and they give the sound speeds and the Debye temperature. The hydrostatic bulk modulus is a single crystal's, in the limit of zero pressure. The minimum conductivity is Cahill's estimate of what vibrations alone would carry in the same solid fully disordered, at high temperature, and isn't the crystal's.", "An elastically stable crystal can still have unstable vibrations.", "With 4f held in the core, any softening from those electrons' order or their response to a strain is left out. In our tests on 19 such crystals of trivalent lanthanides, eight of them elements, the bulk modulus was typically 4% from the measured one.", "The values leave out spin–orbit coupling.", "The remaining notes are on the crystal's structure and ground state.", "Sm is calculated as trivalent, with its 4f electrons held in the core, so their moment and levels are left out. Its PAW file is pslibrary's, regenerated with an added f projector that was set by agreement with VASP.", "Sm's empty 4f level may really lie below the conduction band, and narrow the gap.", "The gap in r²SCAN is usually too narrow, unless a real 4f level lies inside it.", "The ground state's values with spin–orbit coupling are our DFT code's without it, plus the changes that VASP finds in r²SCAN, since our DFT code can't add it with our PAW files that hold 4f electrons in the core."], "structure": {"cell": {"a": 15.309, "b": 3.902, "c": 6.87, "beta": 113.84}, "sites": [["Sm", "4i", 0.3071, 0, 0.3369], ["Ta", "4i", 0.0348, 0, 0.2994], ["O", "2a", 0, 0, 0], ["O", "4i", 0.0819, 0, 0.6547], ["O", "4i", 0.1761, 0, 0.4333], ["O", "4i", 0.4532, 0, 0.6592], ["Cl", "4i", 0.3211, 0, 0.9342]], "relaxed_in": "r²SCAN", "starting_structure": "a calculated one from the Materials Project"}, "values": {"bulk_modulus_GPa": 143, "shear_modulus_GPa": 63.7, "young_modulus_GPa": 166, "poisson_ratio": 0.31, "elastically_stable": true, "elastic_constants_GPa": {"C11": 191, "C12": 66.5, "C13": 116, "C22": 342, "C23": 97.7, "C33": 255, "C44": 59.4, "C55": 44.4, "C66": 68.6, "C15": -23.9, "C25": -1.3, "C35": -21.0, "C46": 2.7}, "density_g_per_cm3": 7.48, "hydrostatic_bulk_modulus_GPa": 135, "bulk_modulus_bounds_GPa": [135, 150], "shear_modulus_bounds_GPa": [59.2, 68.3], "universal_anisotropy_index": 0.88, "bulk_over_shear_modulus": 2.24, "young_moduli_along_x_y_z_GPa": [131, 299, 173], "linear_compressibilities_along_x_y_z_per_TPa": [4.0, 1.67, 1.72], "longitudinal_sound_speed_km_per_s": 5.52, "transverse_sound_speed_km_per_s": 2.92, "mean_sound_speed_km_per_s": 3.26, "debye_temperature_K": 399, "minimum_lattice_thermal_conductivity_W_per_m_K": 1.1}, "ground_state": {"method": "r²SCAN", "program": "our DFT code", "energy_above_hull_meV_per_atom": 0, "magnetic_order_without_4f_moments": "none"}, "run_times": {"this_property": ["Our DFT code, r²SCAN relaxation in a fixed cell for the elastic constants, 9 runs (13 atoms, 120 k-points): from 11 s (4 steps) to 25 s (6 steps) on 16 vCPUs (AMD EPYC), summing to 2.6 min."]}}